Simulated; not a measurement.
{"material": "amorphous Al₅₆Lu₃₃Si₁₁ oxide", "nominal_atomic_percent": {"Al": 21.92, "Lu": 12.92, "O": 60.86, "Si": 4.31}, "how_its_cells_were_made": "The learned potential PET-MAD-S 1.6 cooled 6 melts of about 100 atoms (starting temperature 3500 to 4000 K) at 76 to 89 K/ps, with its pressure corrected to DFT's, to 45% of their starting temperature, and then to 300 K in a few ps. VASP, in r²SCAN+rVV10 without spin, then relaxed each glass's atoms and volume at 0 K. Springs kept the hot anions from pairing. So fast a quench leaves more disorder than a real glass has, and the composition may really crystallise or unmix.", "cell": "Number 2 of 6. One cell's values scatter about the glass's.", "atoms_in_the_cell": {"Al": 23, "Lu": 13, "O": 62, "Si": 4}, "structure": {"method": "A learned potential's quench, last relaxed in r²SCAN+rVV10 by our DFT code.", "cubic_cell_side_angstrom": 10.805, "positions_angstrom": {"Al": [[0.48, 3.67, 4.06], [1.98, 8.13, 7.06], [9.94, 8.36, 9.83], [1.46, 1.55, 1.76], [1.57, 0.13, 8.35], [4.91, 7.1, 7.21], [5.35, 5.06, 3.07], [0.93, 0.95, 5.37], [7.34, 9.73, 8.09], [3.35, 7.18, 9.95], [6.95, 9.24, 0.04], [8.56, 0.59, 5.18], [8.81, 7.86, 2.03], [3.34, 7.24, 2.33], [3.7, 3.19, 0.64], [0.3, 9.35, 1.19], [5.67, 8.35, 2.55], [6.38, 2.33, 6.34], [6.17, 6.99, 9.92], [1.79, 4.87, 6.4], [0.78, 2.96, 10.09], [4.47, 9.79, 8.61], [6.21, 1.41, 9.57]], "Lu": [[9.94, 2.81, 7.1], [8.44, 6.59, 7.45], [6.7, 3.06, 1.28], [4.3, 10.35, 5.69], [0.22, 7.26, 4.19], [7.26, 8.63, 5.06], [3.61, 10.36, 0.75], [8.68, 4.3, 9.7], [9.23, 1.09, 10.67], [1.25, 5.85, 0.79], [3.74, 2.25, 8.36], [3.83, 2.12, 3.7], [10.23, 9.42, 6.64]], "O": [[8.51, 4.26, 1.08], [10.25, 6.8, 8.74], [0.86, 4.25, 7.81], [4.77, 4.04, 1.75], [5.85, 1.89, 7.94], [5.98, 7.73, 0.7], [10.22, 0.18, 4.87], [4.86, 6.7, 3.07], [7.09, 4.68, 3.05], [4.4, 4.17, 4.29], [5.15, 1.51, 5.34], [1.02, 5.16, 4.84], [2.19, 3.81, 0.12], [4.86, 2.75, 10.21], [1.21, 8.6, 5.56], [8.9, 4.55, 7.54], [1.53, 10.56, 1.57], [1.85, 1.61, 9.35], [8.51, 8.35, 0.33], [3.27, 0.17, 7.75], [6.36, 10.03, 1.58], [9.43, 6.26, 2.54], [0.02, 4.75, 10.05], [6.55, 7.35, 6.67], [8.03, 1.28, 1.68], [0.37, 7.8, 0.3], [6.33, 8.64, 9.23], [9.66, 3.87, 3.47], [5.74, 10.06, 7.32], [8.16, 10.19, 6.44], [10.2, 8.79, 2.62], [1.6, 2.73, 3.09], [7.39, 7.97, 3.02], [10.34, 10.08, 10.51], [9.29, 7.65, 5.63], [0.52, 2.67, 5.49], [3.25, 1.65, 1.48], [4.71, 6.58, 8.96], [2.57, 0.67, 4.8], [4.08, 6.01, 6.14], [3.23, 3.71, 6.62], [3.32, 6.52, 0.75], [4.9, 0.22, 9.9], [7.46, 6.0, 9.39], [5.71, 1.54, 2.63], [10.01, 2.44, 9.19], [8.1, 2.07, 5.99], [0.47, 0.67, 7.1], [1.95, 6.26, 9.53], [3.93, 8.87, 2.14], [8.89, 8.79, 8.37], [7.56, 10.75, 3.91], [7.48, 10.78, 9.67], [3.73, 8.45, 7.2], [5.95, 4.05, 6.39], [1.48, 6.45, 7.19], [1.09, 9.2, 8.2], [3.43, 8.94, 9.87], [5.36, 9.16, 4.29], [1.72, 6.81, 2.75], [0.17, 2.09, 0.75], [7.46, 2.54, 10.17]], "Si": [[6.92, 0.46, 2.52], [0.68, 5.71, 8.67], [4.51, 4.48, 5.9], [8.69, 4.8, 2.6]]}}, "density": {"method": "The volume that VASP's r²SCAN+rVV10 gave after the learned potential's quench.", "known_error": "It was 4% from the measured density (root mean square) in 45 oxide glasses and dense films.", "g_per_cm3": 5.26}, "thermal_conductivity": {"method": "Calculated by the harmonic theory of Allen and Feldman, in r²SCAN+rVV10 without spin, by our plane-wave PAW DFT code. That relaxed the cell's atoms again at its volume, to 0.003 eV/Å, and found its force constants by perturbation theory, at 500 eV and Γ. They were interpolated to 4×4×4 wavevectors, with the long-ranged forces of the Born charges. A mode's diffusivity sums its couplings to the others by the heat flux, and we gave that sum's delta function a Gaussian's standard deviation of 1.3 meV, which is four spacings of the lower half of the modes. The modes have Bose–Einstein statistics, and the structure is frozen at every temperature. Anharmonicity, the long free paths of sound waves, any electrons' heat and a film's interfaces are left out.", "known_error": "It usually reads low, and it failed its check on films. For about 55 bulk oxide glasses at room temperature, it gave a median 0.8 of the measured value, and 0.65 to 1.1 for eight in ten. About a quarter of those were measured as diffusivities, which we multiplied by our own heat capacities. For 19 oxide and nitride films the median was 0.8 too, but that range was 0.5 to 1.6, and it predicted the changes between one laboratory's films no better than assuming none. In–Zn and In–Ga–Zn oxides read 0.45 to 0.75, and no oxide of Hf or Zr could be checked. Other temperatures are nearly unchecked, and the cold values can be much lower still, as Si₃N₄'s was at 100 K.", "cautions": ["Some of these results are doubtful; see the notes after them."], "at_300_k_w_per_m_k": 0.838, "along_x_y_and_z_at_300_k_w_per_m_k": [0.909, 0.802, 0.804], "by_temperature_w_per_m_k": {"100 K": 0.367, "150 K": 0.536, "200 K": 0.668, "250 K": 0.766, "300 K": 0.838, "400 K": 0.933, "500 K": 0.987, "600 K": 1.02}, "notes_on_the_results": {"cautions": ["In this cell, some interpolated modes away from Γ are imaginary, and are left out."]}}, "dielectric_response": {"method": "Perturbation theory in r²SCAN+rVV10 by our DFT code, on a shifted 2×2×2 mesh, with the ions' part from the harmonic modes at Γ. One soft mode can dominate that part in a cell.", "known_error": "These weren't themselves checked against measurements. In 356 oxide cells both constants were a median 2% above those of a method in VASP, whose static constant erred by about 25% against measured oxides. That one was 1.6 to 1.8 times too high for five of nine films with much La or Zr, and only 0.4 to 0.6 of the four highest measured constants, those of Nb₂O₅, SrTa₂O₆, LaLuO₃ and a bismuth borate.", "electronic_dielectric_constant": 3.06, "static_dielectric_constant": 10.6, "mean_born_charges_e": {"Al": 2.75, "Lu": 3.47, "O": -1.95, "Si": 3.22}}, "run_times": ["r²SCAN+rVV10 relaxation, perturbation theory with a field and Allen–Feldman sums in our DFT code (102 atoms): 575 s on 16 vCPUs (AMD EPYC)."]}